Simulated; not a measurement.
{"formula": "V4Cr", "space_group": "R-3m", "property": "magnetic moments under pressure", "method": {"name": "r²SCAN, from cells of slightly less and more volume with the shape and atoms relaxed, at 0 K", "program": "dft", "known_error": "In our tests of r²SCAN on three strongly magnetic metals, the net moment's fall with pressure was within 12% of the measured one in two of them, but three times too small in YFe₂, and in 29 crystals whose d ln m/d ln V was 1 or more, another meta-GGA found no magnetic order in half, and typically differed by a factor of two in the rest."}, "notes": ["The remaining notes are on the crystal's structure and ground state.", "r²SCAN puts the magnetic metals Cr, Fe and Co too low in energy beside many of their compounds, so one that has been made can seem unstable, most of all where that element is among its competing phases."], "caution": "Some of these results are doubtful; see the notes after them.", "structure": {"cell": {"a": 4.199, "c": 12.702}, "sites": [["V", "6c", 0, 0, 0.1937], ["V", "6c", 0, 0, 0.398], ["Cr", "3a", 0, 0, 0]], "relaxed_in": "r²SCAN", "starting_structure": "a guess, made by putting other elements into another crystal's structure, and relaxing or resizing it with learned potentials"}, "values": {"log_moment_slope_with_log_volume": null, "hydrostatic_bulk_modulus_GPa": null}, "ground_state": {"method": "r²SCAN", "program": "dft", "energy_above_hull_meV_per_atom": 17, "magnetic_order": "ferrimagnetic", "kind_of_order_is_decided_in_this_method": false}, "notes_on_the_results": {"notes": ["Under pressure the cell's shape doesn't follow smoothly, so the numbers that follow may be far off, and don't count as results. With 2% less and more volume (steps of 0.02 in ln V), and the shape and atoms relaxed, in the same magnetic order, the pressure changes by +2.42 and −2.46 GPa, which is a bulk modulus of 122 GPa. Each 1% of volume changes a by 0.32% and c by 0.35%. The integral of the spin density's size, which is 0.61 μB per atom, changes by −63.99% when squeezed and by +31.87% when stretched. Those make no single slope, as where the spin state changes. The squeezed side alone gives a d ln m/d ln V of 31.99 and the stretched side 15.94, and neither counts as a result.", "Its elastic constants didn't settle whether the structure is mechanically stable, and these results are for it with its symmetry kept.", "The remaining notes are on the crystal's structure and ground state.", "The magnetic order is undecided, since the lowest states are too close to rank with confidence. DFT often gives a metal weak moments that the real one lacks, so this one's may not be real."]}, "run_times": {"this_property": ["r²SCAN relaxation in a fixed cell, 9 runs (5 atoms, 1,600 k-points, spin-polarised): from 17 s (3 steps) to 33 s (4 steps) on 16 vCPUs (AMD EPYC), summing to 3.3 min."]}}